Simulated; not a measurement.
{"formula": "In2SbP", "space_group": "Cm", "property": "spin–orbit splittings at the band edges", "method": {"name": "r²SCAN with spin–orbit coupling", "program": "dft", "known_error": "In our tests on 11 semiconductors with no atom heavier than tellurium, r²SCAN's split-off energies were typically 5% under the measured ones (in Carrier and Wei, arXiv:cond-mat/0403409), while its gaps are usually too narrow, and its spin splittings have had only one test against measurement (Sakano et al., arXiv:1205.3005)."}, "notes": ["The bands, and so the gap, were made self-consistent with spin–orbit coupling, with no atom moved.", "The remaining notes are on the crystal's structure and ground state.", "The ground state's two gaps alone don't show whether spin–orbit coupling has inverted the bands."], "caution": "Some of these results are doubtful; see the notes after them.", "values": {"r²SCAN_gap_without_the_coupling_eV": 0.24, "r²SCAN_gap_with_the_coupling_eV": 0.16, "valence_top_at": "Γ", "conduction_bottom_at": "Γ", "valence_spin_splitting_meV": 0, "valence_spin_splitting_coefficient_α_eV_Å": 0.62, "conduction_spin_splitting_meV": 0, "conduction_spin_splitting_coefficient_α_eV_Å": 0.78}, "structure": {"cell": {"a": 14.506, "b": 4.379, "c": 7.604, "beta": 100.09}, "sites": [["In", "2a", 0, 0, 0], ["In", "2a", 0.231, 0, 0.7496], ["In", "2a", 0.4771, 0, 0.4551], ["In", "2a", 0.7456, 0, 0.2123], ["Sb", "2a", 0.4272, 0, 0.7959], ["Sb", "2a", 0.6729, 0, 0.5327], ["P", "2a", 0.1799, 0, 0.0533], ["P", "2a", 0.9248, 0, 0.2823]], "relaxed_in": "r²SCAN+rVV10", "starting_structure": "a calculated one from the Alexandria database"}, "ground_state": {"method": "r²SCAN+rVV10", "program": "dft", "energy_above_hull_meV_per_atom": 33, "magnetic_order": "none"}, "notes_on_the_results": {"notes": ["In so narrow a gap the coupling may have inverted the bands, which this calculation doesn't check.", "r²SCAN's gap with the coupling, 0.16 eV, is well under HSE06's with spin–orbit coupling, 0.40, which can make the spin splittings many times too large.", "Without the coupling, the valence edge at Γ has three levels within 292 meV. With it, the second pair of levels there lies 244 meV lower than the first, and the third 604 meV lower. The closest fit to one threefold level has a split-off energy of 433 meV. That doesn't count as a value, since the coupling may have carried them past the other edge.", "Without the coupling, the conduction edge isn't a threefold level that lies clear of the other bands, so it gets no split-off energy.", "Spins at the valence edge: the band's two branches lie within 1 meV of each other. Near Γ they part by 2αk, with a linear coefficient α of 0.62 eV Å along [0 1 0], 0.29 roughly along [1 0 −3], and next to nothing at right angles to both. The spins mix Rashba's pattern with Dresselhaus's. Their component along any one axis makes up at most 89% of their squared length, with each direction of k weighted by its splitting squared. But the spin–orbit field that splits the branches keeps less to one axis than the spins do, since they follow it more fully along some axes than along others. The field's share, which is the largest α² over the sum of α² along α's three principal axes, is 82%, and counts as the overall share. Rashba's pattern makes up 81% of the spins' squared length, with the same weights.", "Spins at the conduction edge: the band's two branches lie within 1 meV of each other. Near Γ they part by 2αk, with a linear coefficient α of 0.78 eV Å along [0 1 0], 0.25 along [1 0 −3], and next to nothing at right angles to both. The spins keep mostly to one axis, roughly along [1 0 −3]. Their component along it makes up 91% of their squared length, with each direction of k weighted by its splitting squared. Rashba's pattern makes up 78% of the spins' squared length, with the same weights.", "The remaining notes are on the crystal's structure and ground state.", "In r²SCAN+rVV10, a gap as narrow as this crystal's is often half the real one, or less."]}, "run_times": {"this_property": ["r²SCAN single point, 2 runs (8 atoms): 9 s (48 k-points) and 13 s (160 k-points) on 4 vCPUs (AMD EPYC).", "r²SCAN single point with band energies (8 atoms, 96 k-points, bands at 141 k-points): 13 s on 16 vCPUs (AMD EPYC).", "r²SCAN single point with band energies, 3 runs (8 atoms, 96 k-points): from 8 s (bands at 11 k-points) to 11 s (bands at 16 k-points) on 4 vCPUs (AMD EPYC), summing to 30 s.", "r²SCAN+SOC single point with band energies (8 atoms, 72 k-points, with a search for the band edges over many further k-points): 31 s on 16 vCPUs (AMD EPYC).", "Together these used 15 vCPU-minutes."]}}